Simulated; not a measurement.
{"formula": "TiNF", "space_group": "Pmmn", "property": "one free layer's structure and bands, and the energy to peel it off the crystal", "method": {"name": "r²SCAN+rVV10, with HSE06 for the gap that is marked so", "program": "dft", "known_error": "In our tests its exfoliation energies lay within the wide scatter of measurements for three crystals and 35% under the one measurement for a fourth, the gaps of 11 monolayers were on average a fifth narrower than tunnelling spectra give on a substrate (which itself narrows them), and the ionisation energies of three dichalcogenides were within 0.15 eV of the usual values on a substrate, so that with the narrow gaps their affinities came out 0.4 to 0.6 eV too large, while wide-gap BN's ionisation energy was 1.5 eV too small. Those tests were all without HSE06."}, "notes": ["The layer's values leave out spin–orbit coupling.", "The shortest contact between the crystal's layers is F–F.", "The layer was relaxed with about 14 Å of vacuum between its images, keeping its symmetry, and wasn't tested for distortions or unstable vibrations. Its cell is converged to about 0.3% by its stress, with any steps made between relaxations in fixed cells.", "The space group and the ground state are the bulk crystal's, as are the sizes of the errors in the later notes, though their warnings about the method hold for the layer too."], "caution": "Some of these results are doubtful; see the notes after them.", "values": {"exfoliation_energy_meV_per_Å2": 24.5, "exfoliation_energy_meV_per_atom": 49, "layer_band_gap_eV": 0.98, "layer_gap_is_direct": true, "layer_valence_top_at": "Γ", "layer_conduction_bottom_at": "Γ", "layer_band_gap_hse06_eV": 1.77, "layer_ionisation_energy_eV": 6.59, "layer_electron_affinity_eV": 5.61, "layer_magnetic_order": "none", "layer_thickness_between_outermost_nuclei_Å": 4.27, "layer_strain_when_freed_percent": {"least": -0.5, "greatest": 0.2}, "layer_spacing_in_the_crystal_Å": 5.69, "shortest_contact_between_layers_Å": 2.85}, "structure": {"free_layer": {"layer_group_in_its_standard_setting": "pmmn", "cell": {"a": 3.034, "b": 3.934, "gamma": 90.0}, "columns": ["element", "x", "y", "height_Å"], "atoms": [["Ti", 0.75, 0.75, -0.813], ["Ti", 0.25, 0.25, 0.813], ["N", 0.75, 0.25, -0.483], ["N", 0.25, 0.75, 0.483], ["F", 0.25, 0.75, -2.137], ["F", 0.75, 0.25, 2.137]], "relaxed_in": "r²SCAN+rVV10"}, "bulk_crystal": {"origin_choice": 2, "cell": {"a": 3.049, "b": 3.927, "c": 5.692}, "sites": [["Ti", "2a", 0.25, 0.25, 0.1435], ["N", "2b", 0.25, 0.75, 0.082], ["F", "2b", 0.25, 0.75, 0.6233]], "relaxed_in": "r²SCAN+rVV10", "starting_structure": "a calculated one from the Alexandria database"}}, "ground_state": {"method": "r²SCAN+rVV10", "program": "dft", "energy_above_hull_meV_per_atom": 60, "magnetic_order": "none"}, "notes_on_the_results": {"notes": ["Where the edges lie is less sure than the gap, since other valleys may come close.", "In HSE06, by the DFT code, at the same positions and without spin–orbit coupling, the layer's gap is 1.77 eV, direct or nearly so. The crystal's gap in HSE06 is 1.71 eV.", "The remaining notes are on the crystal's structure and ground state.", "Another structure of this formula, one built by analogy with a form of ZrNF, in space group P4/nmm, lies 22 meV per atom below the crystal.", "At its size, the gap in r²SCAN+rVV10 is typically 20 to 40% too narrow, by our tests, and can be under half the real one."]}, "run_times": {"this_property": ["r²SCAN+rVV10 single point, 9 runs (6 atoms): from 6 s to 11 s (both of those: 560 k-points) on 4 vCPUs, summing to 81 s.", "r²SCAN+rVV10 relaxation in a fixed cell, 4 runs (6 atoms, 80 k-points, cell with vacuum): from 11 s (4 steps) to 16 s (6 steps) on 4 vCPUs, summing to 51 s.", "r²SCAN+rVV10 single point with band energies (6 atoms, 80 k-points, bands at 133 k-points, cell with vacuum): 7 s on 16 vCPUs (AMD EPYC).", "r²SCAN+rVV10 single point with band energies (6 atoms, 80 k-points, bands at 8 k-points, cell with vacuum): 8 s on 4 vCPUs (AMD EPYC).", "HSE06 single point with band energies, 2 runs (6 atoms, bands at 2 k-points): 12 s (315 k-points) and 13 s (70 k-points) on 16 vCPUs (AMD EPYC).", "Together these used 18 vCPU-minutes."]}}